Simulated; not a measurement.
{"formula": "W3Te2Se4", "space_group": "P-6m2", "property": "point defect", "of": {"defect": "Te on W's site", "site": ["W", "1a", 0, 0, 0]}, "method": {"name": "HSE06 supercell at one k-point, with the atoms held where r²SCAN+rVV10 left them after a search in PBEsol, and corrected for its size", "program": "VASP 6.6.1, with our DFT code for the band gap and the permittivities, and pydefect 0.10.1 for the correction"}, "notes": ["Charges from +2 to −2 were calculated, in a supercell of 81 atoms whose images lie 10.1 Å apart. There, at one mean-value k-point, away from Γ, VASP relaxed 25 defect structures with PBEsol, and then, with r²SCAN+rVV10, the best at each charge that the defect held. A relaxation stops, often at its first step in the second functional, once it is predicted to gain under 4 meV more in the first or 8 meV in the second, and that gain is counted. One that runs out of steps may have up to 50 meV left. The size correction (after Kumagai and Oba) uses a static permittivity of 6.0 to 16.1 by axis. Of two sites it is on the one that is lowest at a charge of +2, by 0.49 eV in PBEsol. Its other charges were started only there, and on another site its levels may differ.", "Only the nearest neighbours are listed, so longer bonds may be left out.", "The remaining notes are on the crystal's structure and ground state.", "Without spin–orbit coupling, a narrow gap in r²SCAN+rVV10 of a compound of Sb, Te, Hg or Tl can be too wide as well as too narrow.", "With spin–orbit coupling a gap in r²SCAN+rVV10 is usually too narrow, so it needn't be nearer the real one than the gap without."], "caution": "Some of these results are doubtful; see the notes after them.", "values": {"host_band_gap_eV": 1.09, "further_charges_may_be_stable": true}, "structure": {"cell": {"a": 3.373, "c": 20.91}, "sites": [["W", "1a", 0, 0, 0], ["W", "2h", "1/3", "2/3", 0.3295], ["Te", "2h", "1/3", "2/3", 0.0893], ["Se", "2g", 0, 0, 0.251], ["Se", "2g", 0, 0, 0.4079]], "relaxed_in": "r²SCAN+rVV10", "starting_structure": "a calculated one from the Alexandria database"}, "ground_state": {"method": "r²SCAN+rVV10", "program": "our DFT code", "energy_above_hull_meV_per_atom": 50, "magnetic_order": "none"}, "notes_on_the_results": {"notes": ["VASP then ran HSE06 on five of the defect's structures and on the perfect cell, with the atoms held. Those are the states that were stable in r²SCAN or might become so, and the hybrid hasn't tested any other charge. The valence-band top is the perfect cell's highest level, moved by r²SCAN's step from its k-point to the true top, and the gap of 1.1 eV is HSE06's by our DFT code. These values leave out spin–orbit coupling, which narrows the ground state's gap by 0.24 eV.", "As the Fermi level rises through the gap, the defect's charge seems to go from +2 to +1, then 0, then −1, then −2. (+2/+1) lies 0.18 eV above the valence-band top and 0.91 eV below the conduction-band bottom. (+1/0) lies 0.46 eV above the valence-band top and 0.63 eV below the conduction-band bottom. (0/−1) lies 0.91 eV above the valence-band top and 0.18 eV below the conduction-band bottom. (−1/−2) lies 1.02 eV above the valence-band top and 0.07 eV below the conduction-band bottom.", "Counting from the valence-band top, the study from r²SCAN+rVV10's energies, in the same gap, has (+2/+1) at 0.20 eV; (+1/0) at 0.46 eV; (0/−1) at 0.84 eV.", "At a charge of +2, it has 5 Te at 2.76 to 2.96 Å and 2 W at 2.92 Å, where W had 6 Te at 2.70 Å (of which 1 Te is now 3.51 Å away), and lies 0.7 Å off the site. At a charge of +1, with one unpaired electron and 74% of the atoms' spin on two Te and two W, it has 6 Te at 2.80 to 3.21 Å and 2 W at 2.94 to 3.00 Å, where W had 6 Te at 2.70 Å, and lies 0.6 Å off the site. At a charge of 0, it has 6 Te at 2.79 to 3.20 Å and 2 W at 2.98 to 3.03 Å, where W had 6 Te at 2.70 Å, and lies 0.5 Å off the site. At a charge of −1, with one unpaired electron and 51% of the atoms' spin on two W, it has 6 Te at 2.82 to 2.93 Å and 3 W at 3.32 to 3.43 Å, where W had 6 Te at 2.70 Å and 3 W at 3.37 Å. At a charge of −2, it has 6 Te at 2.84 to 2.88 Å, where W had 6 Te at 2.70 Å.", "That near the valence-band top, and at so high a charge, (+2/+1) may not lie in the gap at all, given the error of the correction for the cell's size. That near the conduction-band bottom, and at so high a charge, (−1/−2) may not lie in the gap at all, given the error of the correction for the cell's size.", "The study in r²SCAN has these doubts, which the hybrid hasn't tested. A separate search, for the crystal's doping limits, found this defect lower, with a formation energy at the valence-band top of 5.72 eV at a charge of −2, though perhaps on another site. So a stable charge or a level may be missing or wrong here.", "In r²SCAN another spin lay about as low at a charge of +2, +1 and 0. The hybrid wasn't run with that spin, so such a charge may be more stable than it seems here.", "The charge −1 is stable by only 0.05 eV, which is within this method's error, so it may not be stable at all."], "on_the_method": {"known_error": "This sort of defect wasn't checked systematically, but donors' levels deeper than 0.1 eV were 0.3 eV from measured ones on average, and anion vacancies' 0.5 eV."}}, "run_times": {"this_property": ["Our DFT code, r²SCAN single point, 2 runs (9 atoms): 12 s (98 k-points) and 16 s (242 k-points) on 4 vCPUs (AMD EPYC).", "Our DFT code, r²SCAN single point with band energies, 2 runs (9 atoms, 98 k-points): 12 s (bands at 6 k-points) and 16 s (bands at 39 k-points) on 4 vCPUs (AMD EPYC).", "Our DFT code, HSE06 single point with band energies (9 atoms, 128 k-points, bands at 3 k-points): 1.8 min on 16 vCPUs (AMD EPYC).", "Our DFT code, r²SCAN single point with band energies (9 atoms, 162 k-points, bands at 4 k-points): 12 s on 4 vCPUs (AMD EPYC).", "Our DFT code, r²SCAN DFPT Γ-point phonons, permittivity and Born charges with their ground state (9 atoms, 242 k-points, further k-points of its own for the field's response): 75 s on 16 vCPUs (AMD EPYC).", "pydefect, finite-size charge corrections, 29 runs: 2 to 4 s each on 4 vCPUs, summing to 87 s.", "Its runs, timed or not, include those on the perfect crystal, and the semilocal search for the defect's structures."]}}